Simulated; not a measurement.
{"formula": "Ta2Pt9Al", "space_group": "P4/mmm", "property": "electric field gradients and quadrupole couplings", "method": {"name": "r²SCAN", "program": "dft", "known_error": "These runs use's own PAW data, which differ from the ground state's."}, "notes": ["The gradients are for atoms at rest. Vzz is the tensor's principal value of largest size. A coupling is the size of eQVzz/h, for the isotope's tabulated quadrupole moment Q (Stone, IAEA, INDC(NDS)-0833, 2021). A site's number counts its element's sites in the structure's order.", "Spin–orbit coupling is left out, which can move the gradients at and beside Ta and Pt. In our tests it moved some heavy elements' by next to nothing, and Bi's in Bi₂Se₃ by over half."], "caution": "Some of these results are doubtful; see the notes after them.", "values": {"sites": {"Ta": {"Vzz_1e21_V_per_m2": 2.1, "asymmetry": 0.0, "isotope": "181Ta", "quadrupole_coupling_size_MHz": 161, "highest_NQR_line_MHz": 34.5}, "Pt1": {"Vzz_1e21_V_per_m2": -11.1, "asymmetry": 0.0, "Vzz_axis": "along c"}, "Pt2": {"Vzz_1e21_V_per_m2": -6.98, "asymmetry": 0.23, "Vzz_axis": "at right angles to c"}, "Pt3": {"Vzz_1e21_V_per_m2": -5.16, "asymmetry": 0.0, "Vzz_axis": "along c"}, "Pt4": {"Vzz_1e21_V_per_m2": -10.7, "asymmetry": 0.09, "Vzz_axis": "at right angles to c"}, "Al": {"Vzz_1e21_V_per_m2": 0.32, "asymmetry": 0.0, "isotope": "27Al", "quadrupole_coupling_size_MHz": 1.13, "highest_NQR_line_MHz": 0.338}}}, "structure": {"cell": {"a": 3.946, "c": 11.853}, "sites": [["Ta", "2g", 0, 0, 0.327], ["Pt", "1c", 0.5, 0.5, 0], ["Pt", "2e", 0, 0.5, 0.5], ["Pt", "2h", 0.5, 0.5, 0.3341], ["Pt", "4i", 0, 0.5, 0.1675], ["Al", "1a", 0, 0, 0]], "relaxed_in": "r²SCAN", "starting_structure": "a calculated one from the Alexandria database"}, "ground_state": {"method": "r²SCAN", "program": "dft", "energy_above_hull_meV_per_atom": 57, "magnetic_order": "none"}, "notes_on_the_results": {"notes": ["By Löwdin's projections in the DFT code, Pt1's d orbitals hold 9.04 electrons, and dxy + dx²−y² − (dxz + dyz)/2 − dz² is +0.01, with z along the axis of Vzz; Pt2's d orbitals hold 8.95 electrons, and dxy + dx²−y² − (dxz + dyz)/2 − dz² is −0.05, with z along the axis of Vzz; Pt4's d orbitals hold 8.96 electrons, and dxy + dx²−y² − (dxz + dyz)/2 − dz² is −0.04, with z along the axis of Vzz. These counts move charge from anions to cations, so they compare only between sites with like neighbours, and to about 0.03 electron. A positive imbalance makes Vzz more positive, but uneven p orbitals, which aren't counted, often outweigh it.", "The gradient at Pt1, Pt2, Pt3 and Pt4 is what is left of large parts that cancel.", "At Ta and Al, a coarser mesh of k-points may change the gradient by up to a quarter, or by 0.04 × 10²¹ V/m² where it is small.", "We haven't compared a gradient at Pt1, Pt2, Pt3 and Pt4 with measurement, so the known error doesn't cover it."]}, "run_times": {"this_property": ["r²SCAN single point with electric field gradients (12 atoms, 1,014 k-points): 45 s on 4 vCPUs (Intel Xeon).", "r²SCAN single point with electric field gradients on a coarser k-mesh as a check (12 atoms, 486 k-points): 23 s on 4 vCPUs (Intel Xeon).", "r²SCAN single point (12 atoms, 486 k-points): 44 s on 4 vCPUs (Intel Xeon).", "Together these used 7.5 vCPU-minutes."]}}